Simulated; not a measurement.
{"formula": "RhSi2O(PO4)3", "space_group": "P321", "property": "lattice thermal conductivity", "of": {"temperature_K": 600}, "method": {"name": "the phonons' Boltzmann equation with three-phonon, four-phonon and isotope scattering, and wave-like tunnelling between branches, on forces from r²SCAN", "program": "The DFT code, and phono3py 4.13, with our own scripts for the force constants, the four-phonon rates and the isotopes' scattering", "known_error": "In our test of r²SCAN near 300 K on 44 crystals that are bonded in three dimensions, it lay typically 13% above single crystals' measured values and 50% above polycrystals', and one in ten was off by a factor of 2. Our first tests had four-phonon rates from the quartic constants alone. With this record's method, on r²SCAN's or r²SCAN+rVV10's forces from the DFT code, 68 crystals' conductivities near 300 K lay a median of 12% above their measured values, and missed them by a factor of 1.3 on average. Most of those have no molecular ion."}, "notes": ["The crystal is taken as perfectly ordered, and any mixing of its elements on one kind of site, as in a solid solution, would usually lower the conductivity, and greatly if their masses differ widely.", "The conductivity is a mean over directions, for the perfect lattice as it is at 0 K, whether or not that survives to this temperature.", "The force constants were fitted to the forces in 48 randomly displaced supercells, with Born charges found by perturbation theory with r²SCAN.", "The strongest bonds set the cubic forces' share, which says little of a loosely held atom.", "The carriers' medians are weighted by the heat that each mode carries, and that of the free path needn't be the product of the other two. These medians follow whichever modes still carry the heat, so more scattering can raise them.", "Branches are counted from the lowest at each wavevector.", "The phonons' mesh has 125 wavevectors, and a listed mode's share of the heat is that of all its equivalent wavevectors together. The modes nearest Γ also stand for the longer waves that the mesh misses, so their shares, and those of the lowest frequencies, depend on the mesh. The four-phonon rates are sampled at random, so the lifetime and share of a mode that is scattered mostly that way can be far off.", "Tunnelling between branches is in the conductivity, and is left out of the shares of the heat and of the medians.", "An element's sites are numbered in the order in which the structure lists them.", "Wavevectors q are in the reciprocal axes of the conventional cell.", "The remaining notes are on the crystal's structure and ground state.", "In our tests on compounds of Rh, Ir, Pd, Pt or Au with oxygen or a halogen, the gap in r²SCAN was typically 30 to 50% narrower than HSE06's, which may itself be too wide."], "structure": {"cell": {"a": 8.124, "c": 8.752}, "sites": [["Rh", "2c", 0, 0, 0.2455], ["Si", "2d", "1/3", "2/3", 0.1343], ["Si", "2d", "1/3", "2/3", 0.4991], ["P", "3e", 0.2871, 0, 0], ["P", "3f", 0.7193, 0, 0.5], ["O", "2d", "1/3", "2/3", 0.3171], ["O", "6g", 0.0986, 0.8601, 0.3734], ["O", "6g", 0.1029, 0.2438, 0.8775], ["O", "6g", 0.1462, 0.4818, 0.0726], ["O", "6g", 0.153, 0.6755, 0.5693]], "relaxed_in": "r²SCAN", "starting_structure": "a calculated one from the Materials Project"}, "values": {"conductivity_W_per_m_K": 1.9, "conductivity_by_axis_W_per_m_K": {"a": 1.9, "b": 1.9, "c": 2.0}, "isotopically_pure_conductivity_W_per_m_K": 1.9, "conductivity_in_100_nm_grains_W_per_m_K": 1.8, "frequency_below_which_heat_is_carried_in_100_nm_grains_cm-1": {"50%": 60, "90%": 328}, "percent_of_heat_by_the_lowest_three_branches_in_100_nm_grains": 53, "lattice_thermal_diffusivity_mm2_per_s": 0.73, "isochoric_heat_capacity_MJ_per_m3_K": 2.63, "heat_carriers": {"median_free_path_nm": null, "median_speed_km_per_s": 2.8, "median_lifetime_ps": null, "percent_of_heat_capacity_that_carries_half_the_heat": null}, "frequency_below_which_heat_is_carried_cm-1": {"50%": 45, "90%": 286}, "percent_of_heat_by_frequency_cm-1": {"0 to 100": 66, "100 to 200": 18, "200 to 300": 6, "300 to 400": 3, "400 to 500": 1, "500 to 600": 1, "over 600": 5}, "percent_of_heat_by_branch": {"1": 18, "2": 32, "3": 11, "4": 1, "5": 1, "6": 2, "7 to 114": 34}, "modes_that_carry_the_most_heat": [{"branch": 2, "at": "q = (1/5, 0, 0)", "equivalent_wavevectors": 6, "frequency_cm-1": 38, "speed_km_per_s": 4.1, "lifetime_ps": null, "percent_of_heat": null}, {"branch": 2, "at": "q = (0, 0, 1/5)", "equivalent_wavevectors": 2, "frequency_cm-1": 30, "speed_km_per_s": 4.1, "lifetime_ps": null, "percent_of_heat": null}, {"branch": 2, "at": "q = (0, 1/5, 1/5)", "equivalent_wavevectors": 6, "frequency_cm-1": 45, "speed_km_per_s": 3.5, "lifetime_ps": null, "percent_of_heat": null}, {"branch": 1, "at": "q = (1/5, 0, 0)", "equivalent_wavevectors": 6, "frequency_cm-1": 34, "speed_km_per_s": 3.0, "lifetime_ps": null, "percent_of_heat": null}, {"branch": 3, "at": "q = (0, 0, 1/5)", "equivalent_wavevectors": 2, "frequency_cm-1": 39, "speed_km_per_s": 4.9, "lifetime_ps": null, "percent_of_heat": null}, {"branch": 1, "at": "q = (0, 0, 1/5)", "equivalent_wavevectors": 2, "frequency_cm-1": 25, "speed_km_per_s": 2.8, "lifetime_ps": null, "percent_of_heat": null}, {"branch": 1, "at": "q = (1/5, 0, 1/5)", "equivalent_wavevectors": 6, "frequency_cm-1": 41, "speed_km_per_s": 2.9, "lifetime_ps": null, "percent_of_heat": null}, {"branch": 2, "at": "q = (1/5, 0, 1/5)", "equivalent_wavevectors": 6, "frequency_cm-1": 46, "speed_km_per_s": 3.1, "lifetime_ps": null, "percent_of_heat": null}], "heat_capacity_weighted_anharmonic_linewidth_percent_of_frequency": 3.9, "cubic_forces_at_classical_thermal_displacements_percent_of_harmonic": 18, "four_phonon_percent_of_heat_carrying_phonons_scattering": 26, "tunnelling_percent_of_conductivity": 52}, "ground_state": {"method": "r²SCAN", "program": "dft", "energy_above_hull_meV_per_atom": 6, "magnetic_order": "none"}, "notes_on_the_results": {"notes": ["The isotopes' scattering is by Tamura's formula, with each atom's density of modes from our own sum over 8,771 wavevectors, in place of phono3py's widths.", "The four-phonon rates are our own sum of the golden rule. Beside the quartic constants, their amplitude has the cubic ones in second order, which cancel much of the quartic term where stiff bonds swing.", "Resonances, which the three-phonon rates already count, are subtracted from the four-phonon ones, and a rate that then falls below zero is set to zero.", "The value along c is rough, since in the relaxation-time approximation it changes by 23% between a coarser mesh of phonons and this one.", "In a piezoelectric crystal single modes' lifetimes are sensitive to the dynamical quadrupoles, which are left out. So the listed modes have no lifetimes or shares of the heat, and only the speed is given for the carriers.", "The conductivity would be 19% higher without four-phonon scattering, and unchanged in the relaxation-time approximation.", "Our own correction for the longest sound waves, which phono3py's mesh samples poorly, gives 9% of the conductivity.", "The grains' walls are taken to scatter every phonon. The conductivity in grains includes 1.0 W/(m K) of tunnelling, which was calculated again with the walls' scattering added to the modes' widths.", "Tunnelling isn't calculated again for the mean values without four-phonon scattering and with one isotope of each element, but is held at 1.0 W/(m K).", "By the fitted force constants, the lowest optical mode at Γ is 66 cm⁻¹, with 86% of its kinetic energy on O (42% on O4 and 30% on O5); and the lowest mode of the waves that double the cell, at M, is 43 cm⁻¹, with 61% of its kinetic energy on O (28% on O4 and 12% on O3), 21% on Rh and 15% on P. A mode can be low because its atoms are heavy, so these shares needn't show which atom is held most loosely.", "A separate calculation of its harmonic spectrum, by frozen waves, found no imaginary mode at its own wavevectors."]}, "run_times": {"this_property": ["Drawing of randomly displaced supercells: 3 s on 4 vCPUs (Intel Xeon).", "r²SCAN single point, 50 runs: from 7 s (114 atoms, 2 k-points) to 56 s (190 atoms, 4 k-points) on 16 vCPUs, summing to 13 min.", "r²SCAN single point, 2 runs (114 atoms, 1 k-point): 9 to 10 s each on 4 vCPUs (AMD EPYC).", "r²SCAN DFPT permittivity and Born charges with their ground state (38 atoms, 36 k-points, further k-points of its own for the field's response): 35 s on 16 vCPUs (AMD EPYC).", "phono3py and our own script, phonon Boltzmann transport with three-phonon scattering and randomly sampled four-phonon processes, after a fit of force constants to given forces (38 atoms, 125 three-phonon q-points): 15 min on 16 vCPUs (AMD EPYC).", "Together these used 7.7 vCPU-hours."]}}